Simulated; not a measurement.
{"formula": "Tl2Cd3Cl8", "space_group": "C2/m", "property": "Bader charges", "method": {"name": "r²SCAN+rVV10, with Bader's analysis of the density", "program": "our DFT code", "known_error": "In our tests on over 100 crystals, our DFT code's and VASP's mean charges of an element differed by 0.01 e in the median, and by about 0.3 e at most, in perchlorates, where our DFT code's match a calculation with all the electrons."}, "notes": ["A Bader charge is not an oxidation state: in a salt it's usually smaller, and in an alloy it also counts how the atoms share the space.", "Our own script averages the atoms' charges, and gives any maximum of the density on a bond between two like atoms of a non-metal or metalloid to those atoms.", "The values leave out spin–orbit coupling.", "The remaining notes are on the crystal's structure and ground state.", "Without spin–orbit coupling, the gap in r²SCAN+rVV10 of a halide of Tl or Pb is typically about 10% too narrow.", "With spin–orbit coupling a gap in r²SCAN+rVV10 is usually too narrow, so it needn't be nearer the real one than the gap without."], "structure": {"cell": {"a": 15.243, "b": 7.735, "c": 6.749, "beta": 107.56}, "sites": [["Tl", "4i", 0.2661, 0, 0.8337], ["Cd", "2a", 0, 0, 0], ["Cd", "4h", 0, 0.2589, 0.5], ["Cl", "4i", 0.0999, 0, 0.4017], ["Cl", "4i", 0.3891, 0, 0.5457], ["Cl", "8j", 0.0981, 0.2356, 0.8915]], "relaxed_in": "r²SCAN+rVV10", "starting_structure": "a calculated one from the Alexandria database"}, "values": {"mean_charges_e": {"Tl": 0.78, "Cd": 1.22, "Cl": -0.65}, "mean_basin_volumes_Å3": {"Tl": 32.8, "Cd": 15.9, "Cl": 31.0}}, "ground_state": {"method": "r²SCAN+rVV10", "program": "our DFT code", "energy_above_hull_meV_per_atom": 42, "magnetic_order": "none"}, "notes_on_the_results": {"notes": ["The basins leave out 5% of the cell, where the density is under 0.001 electrons per bohr³."]}, "run_times": {"this_property": ["Our DFT code, r²SCAN+rVV10 single point with Bader charges (13 atoms, 120 k-points): 18 s on 16 vCPUs (Intel Xeon)."]}}